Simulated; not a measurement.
{"formula": "CsYVCl6", "space_group": "P312", "property": "magnetocrystalline anisotropy and orbital moments", "method": {"name": "r²SCAN with spin–orbit coupling, in the projected form, by second variation", "program": "dft", "known_error": "On insulators with first-row d³ or high-spin d⁵ ions in our tests, it missed the measured anisotropy by up to 0.35 meV per magnetic atom. On eight of those in the DFT code, second variation missed by up to 0.13 meV, which was half of that crystal's measured value, and gave the wrong sign for one with a tiny anisotropy. r²SCAN has no unique form for spins that can tilt. On 60 random magnets with small cells, in the DFT code but with older PAW data and coarser k-meshes, the spin–orbit part in its multicollinear form, which we trust less, differed from the projected form's by a median of 21%, and had the other sign for 6. In the projected form, second variation came within 10% of self-consistent runs for 56 of the 58 of those that had both."}, "notes": ["These values belong to the calculated collinear order, which may well not be the real one, and another order would have others.", "The anisotropy is for 0 K, and includes the dipolar energy. We haven't tested the orbital moments against measurements.", "The remaining notes are on the crystal's structure and ground state.", "In our tests on five chlorides and bromides, the gap in r²SCAN with a U was up to 1.5 eV too narrow.", "r²SCAN+U+rVV10 can choose the wrong magnetic order, or give one to a crystal that really has none."], "caution": "Some of these results are doubtful; see the notes after them.", "structure": {"cell": {"a": 6.61, "c": 7.81}, "sites": [["Cs", "1a", 0, 0, 0], ["Y", "1d", "1/3", "2/3", 0.5], ["V", "1f", "2/3", "1/3", 0.5], ["Cl", "6l", 0.3721, 0.0154, 0.3115]], "relaxed_in": "r²SCAN+U+rVV10 (U = 1 eV on V)", "starting_structure": "a calculated one from the Alexandria database"}, "values": {"anisotropy_constant_MJ_per_m3": -0.0038, "anisotropy_energy_meV_per_magnetic_atom": -0.007, "easy_plane_at_right_angles_to": "c", "direction_is_clear_of_the_known_error": false, "spin_magnetisation_T": 0.12, "orbital_moments_μB": {"spins along c": {"V": -0.024}, "spins along [1 −1 0]": {"V": -0.024}}}, "ground_state": {"method": "r²SCAN+U+rVV10", "program": "dft", "energy_above_hull_meV_per_atom": 52, "magnetic_order": "ferromagnetic", "kind_of_order_is_decided_in_this_method": false}, "notes_on_the_results": {"notes": ["Spin–orbit coupling is added to the collinear state by second variation. In r²SCAN the spin moments within atomic spheres are V 2.48 μB. This calculation leaves out the U, so its moments and gap differ from the ground state's. Without spin–orbit coupling, and on a rough k-mesh, the gap is about 2.7 eV.", "The spins come out lying in the plane at right angles to c. Along c they cost 0.0070 meV per magnetic atom more, so K = −0.0038 MJ/m³. K is less than semilocal functionals usually miss by in an insulator, so which direction is easier isn't settled.", "In meV per magnetic atom, the energy along [1 −1 0] less that along c is made of −0.0038 from spin–orbit coupling in second variation and −0.0032 from the dipolar fields between the atoms (without a sample's shape). Half the change in each element's spin–orbit energy is Cs −0.0007, Y −0.0015, V −0.0031, Cl +0.0015. That splits what two elements cause together equally between them, and would add up to the first part if second order were exact.", "Orbital moments are means over a site's atoms, projected on orthogonalised (Löwdin) atomic orbitals, in second variation, and positive where parallel to the atom's spin.", "The anisotropy field 2|K|/M would be 0.081 T, but no field, magnetic hardness or energy product is given as a value, since K's sign isn't settled.", "The dipolar part is summed over the spin density of the run without spin–orbit coupling. It leaves out each atom's field on itself, taking an atom to be all the points that lie nearest to it. With touching spheres as the atoms, it would be −0.0036 meV per magnetic atom, in place of −0.0032.", "In its projected form, r²SCAN sees the spin density only along the direction that is being tested, so a tilt of the spins away from that direction has no exchange field.", "The finest k-mesh has 384 points, with a smearing of 0.05 eV. The directions are compared by their free energies at that smearing. The PAW data and the cutoff, of 429 eV, are the defaults of the DFT code.", "The remaining notes are on the crystal's structure and ground state.", "The magnetic order is undecided, since the lowest states are too close to rank with confidence."]}, "run_times": {"this_property": ["r²SCAN single point (9 atoms, 48 k-points, spin-polarised): 14 s on 4 vCPUs (Intel Xeon).", "NumPy and SciPy, dipolar sum over the spin density: 9 s on 4 vCPUs (Intel Xeon).", "r²SCAN single point with force-theorem magnetic anisotropy, continued from the converged state (9 atoms, 48 k-points, 384-point k-mesh for the non-self-consistent bands, spin-polarised): 89 s on 4 vCPUs (Intel Xeon).", "Together these used 7.5 vCPU-minutes."]}}